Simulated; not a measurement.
{"property": "capture of carriers at a defect's level", "host": "wurtzite AlN", "formula": "AlN", "space_group": "P6_3mc", "defect": "Si on a site of N", "symbol": "Si_N", "level": "(+1/0)", "series": ["Capture at the levels of Si_N in wurtzite AlN", "Capture at the (+1/0) level of Si_N in wurtzite AlN, alone and with a neighbouring defect", "Capture at the (+1/0) level of defects on a site of N in wurtzite AlN", "Capture at the (+1/0) level of Si on an anion's site, in several hosts"], "method": "Every value is calculated by DFT, and not measured, in our plane-wave PAW DFT code. Each is under its method's name: the screened hybrid HSE06; DD-r²SCAN, which is r²SCAN with a share of 1/ε∞ = 0.236 of unscreened exact exchange; the middle-range hybrid HISS; or plain r²SCAN, whose gap is too narrow. The cell has 160 sites, on r²SCAN's lattice, with one mean-value k-point and smooth cutoffs centred on 480 eV (HSE06 and HISS) and 510 eV (DD-r²SCAN and r²SCAN). Each charge's start came from a search of many sites, shapes and spins in r²SCAN and HSE06. HSE06 relaxed those starts. To find two states that a downhill path joins, one charge's structure is then given the other charge and relaxed. Each method relaxed both states at those spins, and followed each along the line through the minima, with closed shells kept unpolarised. Lower electronic states were searched for at both minima's structures, and not at the other points. The points take a looser SCF tolerance than the default, which moved a test's energy by under 0.2 meV. Where the carrier leaves its orbital on the defect, the difference of the two curves is extended as a straight line. Levels have Kumagai and Oba's correction (Phys. Rev. B 89, 195205), and count from that method's own band edges. The ions beyond the cell are added, as a second vibration that a point charge displaces, to the relaxation energies, Huang–Rhys factors, light, barriers and cross-sections. Cross-sections follow Alkauskas, Yan and Van de Walle (Phys. Rev. B 90, 075202), on each method's anharmonic curves. All take HSE06's electron–phonon coupling with the bands within 26 meV of the edge, uncorrected for the cell's charge, and a point charge's Sommerfeld factor at HSE06's harmonic mean mass. That analysis is by our own code. There is no spin–orbit coupling, dispersion term, vibrational entropy or narrowing of the gap by vibrations.", "lab_check": {"result": "This kind missed most of the marks that were set before it was compared with measurements. Only its levels passed. The figures are HSE06's, mostly for Si, Ge and GaN, and no gate oxide or silicon nitride was checked.", "levels": "Passed in HSE06 and DD-r²SCAN, and missed in the other two. 55 of 57 were found, and missed by 0.13 eV on average (10% of the gap), and by up to 0.67. DD-r²SCAN's missed by 0.13, HISS's by 0.18 and r²SCAN's by 0.28. Differences within a host missed by 0.14 eV, which is 90% of their mean size, though those over 0.2 eV had the right sign in 93% of pairs. The only three in oxides (Ga₂O₃ and ZnO) were all about 0.4 eV too shallow (34 to 71% of their depth). HSE06's gaps of GaN and AlN are 8% too narrow, and the other hybrids' 5 to 16% too wide. Oxides' gaps may be further off.", "relaxation_energies": "Missed. 20 were too large by 0.17 eV on average (53% of the measured mean), as an offset and not a factor, and the other hybrids' were larger still. In GaN about 0.07 eV of that comes from how the measured ones are defined. Changes within a host were good to 28%, and those over 0.1 eV had the right sign in 96% of pairs. Ten phonon energies were 37% too low, largely as they leave out the ions beyond the cell.", "light": "Missed. All 16 energies were too low, by 0.45 eV on average (17%; DD-r²SCAN's missed by 12% and HISS's by 11%) and by up to 1.3 in ZnO, though changes over 0.2 eV within a host all had the right sign. Ten widths in GaN were within 11% on average, but their order was unreliable.", "cross_sections": "Missed badly. 30 of 44 got a value. The 16 that release under three times their relaxation energy were off by a median factor of 10, and by up to 10⁵. The other 14 were off by a median factor of about 6,000, and by up to 10¹⁰ or more, nearly all too low, as were all 7 at attractive centres.", "barriers": "Missed. The cross-sections' own had a value for only 11, which missed by 0.02 eV on average, or as much as their size. Of the 16 classical barriers on the curves, 8 were under 0.1 eV, and the rest were 0.12 to 2.3 eV. So a high barrier or a small cross-section here doesn't show that the real capture is slow."}, "known_error": "A random sample, of 69 levels of 25 defects, was repeated in HSE06 in a cell about twice as large, at one k-point. In gaps over 2 eV the levels moved by 0.3% of the gap on average, the relaxation energies by 1.5% of their mean and the barriers by 5% of theirs. In narrower gaps those were 1.3%, 7% and 27%, the last mostly in a few cases. Cross-sections typically moved under twofold, but at worst by over 10⁵ (in Ge). By the later, fuller set of those repeats, about one in nine distances between the minima, and one in seven Huang–Rhys factors, moved by 10% or more. Searching 26 crossings in all coordinates changed their barriers by about 20% of their mean, and lowered 5 by over 0.1 eV. In a small cell, VASP's HSE06 repeated 172 sums of the two relaxation energies to 0.3% of their mean in the wider gaps, and to 0.5% in the narrower. In one more it ended in another electronic state, and was 55% higher. A barrier that rests on an extended curve is rough. Searching 47 defects again, with three times the random moves, found a state that was over 0.1 eV lower at 5 of their 154 stable charges (3%), all in oxides.", "definitions": "Q is the mass-weighted distance along the straight line from the higher charge's minimum (x = 0) to the lower's (x = 1). A charge's relaxation energy is its energy at the other's structure above its own minimum. Its phonon energy is from the cell's curvature along Q about that minimum, and its Huang–Rhys factor counts the phonons in its relaxation. A barrier on the curves is the least classical energy at which the two states meet, with the carrier at its band's edge. Tunnelling or a crossing off the line can make a real activation energy far lower, and a repulsive centre's field adds to it. Marcus's is (released − λ)²/4λ, for the mean relaxation energy λ, where the two are within twofold. A capture is inverted if it releases more than the final charge's relaxation energy. Light's energies are vertical ones, between the level and that band's edge. They're given where they lie in the gap and both charges keep the carrier on the defect, and don't show that it glows. A width is at half height, for a Gaussian. It takes one vibration along the line for all those in the cell, and so is narrower than they would give wherever soft and stiff ones both take part. A cross-section is for direct capture by many phonons alone, into one final structure, and is the coefficient over √(3kT/m), with the density-of-states mass. It leaves out capture through excited or hydrogen-like states, other vibrations, Auger capture and light, so a real one can be far larger. The carrier is taken to be in its band, though many oxides trap holes by themselves. A host's atom between the sites, with an empty site beside it, has sometimes just swung aside by about 1 Å, with its bonds whole. A small v is a vacancy.", "notes_with_values_in_HSE06_unless_they_name_another_method": ["Some of these results are doubtful; see the notes after them."], "band_gap_eV": {"HSE06": 5.59, "DD-r²SCAN": 6.65, "HISS": 6.62, "r²SCAN": 4.91}, "level_above_valence_band_eV": {"HSE06": 2.26, "DD-r²SCAN": 2.77, "HISS": 2.72, "r²SCAN": 1.74}, "distance_between_the_minima_u½Å": {"HSE06": 1.72, "DD-r²SCAN": 1.76, "HISS": 1.71, "r²SCAN": 1.74}, "longest_move_of_an_atom_Å": {"HSE06": 0.24, "DD-r²SCAN": 0.25, "HISS": 0.24, "r²SCAN": 0.23}, "part_of_each_relaxation_energy_from_ions_beyond_the_cell_eV": 0.2, "states": [{"charge": 1, "net_spin_μB": 2, "structure_in_HSE06": "One Si lies on a 4-fold site of N, with 4 Al at 2.26 to 2.41 Å. Of the host's other atoms, these have drawn together: N–Al from 3.08 to 2.28 Å.", "relaxation_energy_eV": {"HSE06": 0.74, "DD-r²SCAN": 0.79, "HISS": 0.82, "r²SCAN": 0.7}, "phonon_energy_meV": {"HSE06": 39, "DD-r²SCAN": 40, "HISS": 42, "r²SCAN": 37}, "Huang_Rhys_factor": {"HSE06": 16.0, "DD-r²SCAN": 17.0, "HISS": 17.0, "r²SCAN": 15.0}}, {"charge": 0, "net_spin_μB": 1, "structure_in_HSE06": "One Si lies on a 4-fold site of N, with 4 Al at 2.22 to 2.27 Å.", "relaxation_energy_eV": {"HSE06": 0.8, "DD-r²SCAN": 0.83, "HISS": 0.85, "r²SCAN": 0.78}, "phonon_energy_meV": {"HSE06": 45, "DD-r²SCAN": 46, "HISS": 48, "r²SCAN": 42}, "Huang_Rhys_factor": {"HSE06": 15.0, "DD-r²SCAN": 15.0, "HISS": 15.0, "r²SCAN": 15.0}}], "electron_capture": {"reaction": "Si_N(+1) + e⁻ → Si_N(0)", "centre": "attractive", "energy_released_eV": {"HSE06": 3.33, "DD-r²SCAN": 3.87, "HISS": 3.9, "r²SCAN": 3.16}, "barrier_rests_on_an_extended_curve_in": "HSE06, DD-r²SCAN, HISS and r²SCAN", "barrier_on_the_curves_eV": {"DD-r²SCAN": "over 2.5", "HISS": "over 2.5"}, "Marcus's_barrier_eV": {"HSE06": 2.13, "DD-r²SCAN": "over 2.5", "HISS": "over 2.5", "r²SCAN": 1.98}, "emitted_light_eV": {"HSE06": 2.53, "DD-r²SCAN": 3.05, "HISS": 3.05, "r²SCAN": 2.39}, "its_width_at_0_K_eV": {"r²SCAN": 0.48}, "absorbed_light_that_frees_the_carrier_eV": {"HSE06": 4.08, "DD-r²SCAN": 4.66, "HISS": 4.72, "r²SCAN": 3.86}, "doubts_on_the_cross_section": "In HSE06 the capture releases over three times its relaxation energy, where one vibration gives far too little, and other routes usually take over. An attractive centre often captures much faster through its hydrogen-like states.", "direct_multiphonon_cross_section_at_300_K_cm²": {"HSE06": "under 1e-24", "DD-r²SCAN": "under 1e-24", "HISS": "under 1e-24", "r²SCAN": "under 1e-24"}, "in_HSE06": {"coupling_eV_per_u½Å": 0.017, "coupling_taken_at": "Si_N(0)", "Sommerfeld_factor_at_300_K": 11.0}}, "hole_capture": {"reaction": "Si_N(0) + h⁺ → Si_N(+1)", "centre": "neutral", "energy_released_eV": {"HSE06": 2.26, "DD-r²SCAN": 2.77, "HISS": 2.72, "r²SCAN": 1.74}, "barrier_rests_on_an_extended_curve_in": "HSE06, DD-r²SCAN, HISS and r²SCAN", "Marcus's_barrier_eV": {"HSE06": 0.72, "DD-r²SCAN": 1.2, "HISS": 1.06, "r²SCAN": 0.34}, "emitted_light_eV": {"HSE06": 1.52, "DD-r²SCAN": 1.99, "HISS": 1.9, "r²SCAN": 1.04}, "its_width_at_0_K_eV": {"HSE06": 0.47, "DD-r²SCAN": 0.48, "HISS": 0.5, "r²SCAN": 0.46}, "absorbed_light_that_frees_the_carrier_eV": {"HSE06": 3.06, "DD-r²SCAN": 3.6, "HISS": 3.56, "r²SCAN": 2.52}, "doubts_on_the_cross_section": "In HSE06 the capture releases over three times its relaxation energy, where one vibration gives far too little, and other routes usually take over.", "direct_multiphonon_cross_section_at_300_K_cm²": {"HSE06": 3.5e-22, "DD-r²SCAN": "under 1e-24", "HISS": 3e-24, "r²SCAN": 2.3e-19}, "in_HSE06": {"coupling_eV_per_u½Å": 0.026, "coupling_taken_at": "Si_N(0)", "Sommerfeld_factor_at_300_K": 1.0, "coefficient_at_300_K_cm³_per_s": 3.2e-15, "cross_section_cm²": {"150 K": 1.5e-22, "450 K": 1.3e-21}, "its_activation_energy_near_300_K_eV": 0.06}}, "agreement_between_methods": {"the_level_lies": {"in the gap's lower half": "HSE06, DD-r²SCAN, HISS and r²SCAN"}, "the_lower_barrier_on_the_curves_is": {"the hole's": "HSE06, DD-r²SCAN, HISS and r²SCAN"}, "the_electron's_capture_is": {"inverted": "HSE06, DD-r²SCAN, HISS and r²SCAN"}, "the_hole's_capture_is": {"inverted": "HSE06, DD-r²SCAN, HISS and r²SCAN"}, "range_of_λ_among_the_hybrids_as_percent_of_its_mean": 8}, "atoms_in_HSE06": {"orbital_that_takes_the_carrier": "By Löwdin's projections at x = 0.5 and one k-point, which can make like atoms differ, it has 51% on Si1 (mostly p), 9% on Al4 (mostly p), 7% on N2 (mostly p) and 5% on N1 (mostly p), and 3% on the half of the atoms that is furthest from the defect.", "bonds_and_near_distances_that_change_most_Å_from_+1_to_0": ["N6–Al4 2.281 → 2.620", "Al4–Si1 2.412 → 2.253", "N6–Al5 1.988 → 1.920", "Al2–Si1 2.308 → 2.265", "Al3–Si1 2.309 → 2.269", "Al1–Si1 2.263 → 2.224"], "columns": "atom | place at x = 0, in Å from the defect's middle | move to x = 1, in Å | moments at x = 0 and 1, in μB | Bader charges likewise", "nearest_atoms": ["Si1 | 0.00 0.00 0.00 | 0.00 -0.01 0.08 | 0.82 0.41 | -1.60 -2.18", "Al1 | 0.00 -2.10 0.84 | -0.02 0.02 0.06 | 0.07 0.03 | 2.41 2.40", "Al4 | 0.00 0.01 -2.41 | 0.02 0.02 0.23 | 0.13 0.02 | 2.44 2.42", "N1 | -1.60 0.97 -2.41 | 0.00 0.00 -0.03 | 0.08 0.02 | -2.45 -2.48", "N2 | 1.60 0.97 -2.41 | 0.02 0.01 -0.05 | 0.08 0.00 | -2.45 -2.49", "N3 | -3.13 0.06 0.17 | 0.00 0.01 0.01 | 0.07 0.07 | -2.46 -2.46", "N4 | 3.13 0.06 0.17 | 0.00 0.01 0.00 | 0.07 0.07 | -2.46 -2.46", "N5 | 0.00 -1.80 2.70 | 0.00 -0.04 0.06 | 0.04 0.00 | -2.47 -2.50", "N6 | 0.00 0.04 -4.69 | 0.00 0.00 -0.10 | 0.00 0.00 | -2.51 -2.49", "Al5 | 0.00 0.04 -6.68 | 0.00 0.00 -0.04 | 0.00 0.00 | 2.48 2.48"]}, "curves_in_HSE06": {"columns": "x | Q in u½Å | the cell's energy in eV above its own minimum, of Si_N(+1) | of Si_N(0). Brackets mark a point that the curve leaves out, as one charge's electrons are changing their state there or before it, and a dash one that wasn't obtained.", "points": ["-1.85 | -3.18 | 2.693 | (4.512)", "-1.47 | -2.52 | 1.469 | (3.053)", "-1.02 | -1.76 | 0.639 | (1.938)", "-0.51 | -0.88 | 0.146 | (1.101)", "0.00 | 0.00 | 0.000 | (0.601)", "0.25 | 0.43 | 0.034 | 0.364", "0.50 | 0.86 | 0.135 | 0.167", "0.75 | 1.29 | 0.305 | 0.043", "1.00 | 1.72 | 0.541 | 0.000", "1.46 | 2.50 | (1.033) | 0.155", "1.89 | 3.25 | – | 0.618", "2.32 | 3.98 | – | 1.415", "2.76 | 4.74 | – | 2.613"]}, "host_crystal": {"primitive_cell_Å": ["3.1071 0.0000 0.0000", "-1.5536 2.6908 0.0000", "0.0000 0.0000 4.9789"], "supercell_matrix": [[-4, 0, 0], [1, -2, 2], [2, 5, 0]], "nearest_image_Å": 12.4, "means_over_directions_in_r²SCAN": {"optical_permittivity": 4.24, "static_permittivity": 8.23, "mean_longitudinal_optical_phonon_meV": 113}, "masses_of_one_band_and_valley_in_HSE06": {"electron": {"density_of_states": 0.3, "harmonic_mean": 0.3}, "hole": {"density_of_states": 1.6, "harmonic_mean": 0.64}}}, "notes_on_the_results": {"notes_with_values_in_HSE06_unless_they_name_another_method": ["In HSE06, DD-r²SCAN and HISS the carrier changes its orbital on the defect between the minima. The curves keep to one orbital, so barriers beyond that change are less sure."]}, "run_times": ["HSE06 relaxation and search for lower electronic states in our DFT code, 3 runs (160 atoms): 19 to 34 s each on one H100.", "HSE06 in our DFT code: both charges' relaxations, the points of both curves, and the searches for lower electronic states (160 atoms): 173 s on one H100.", "HSE06 relaxation of the perfect supercell, and band edges in the primitive cell, in our DFT code (160 atoms): 16 s on one H200.", "HSE06 electron–phonon couplings with the band edges in our DFT code (160 atoms): 107 s on one H100.", "DD-r²SCAN in our DFT code: both charges' relaxations, the points of both curves, and the searches for lower electronic states (160 atoms): 213 s on one H100.", "DD-r²SCAN relaxation of the perfect supercell, and band edges in the primitive cell, in our DFT code (160 atoms): 17 s on one H200.", "HISS in our DFT code: both charges' relaxations, the points of both curves, and the searches for lower electronic states (160 atoms): 231 s on one H100.", "HISS relaxation of the perfect supercell, and band edges in the primitive cell, in our DFT code (160 atoms): 34 s on one H200.", "r²SCAN in our DFT code: both charges' relaxations, the points of both curves, and the searches for lower electronic states (160 atoms): 933 s on 32 vCPUs (AMD EPYC 9755).", "r²SCAN relaxation of the perfect supercell, and band edges in the primitive cell, in our DFT code (160 atoms): 12 s on one H200."]}